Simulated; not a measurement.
{"formula": "Mg2RhGa", "space_group": "P6_3/mmc", "property": "electric field gradients and quadrupole couplings", "method": {"name": "r²SCAN", "program": "dft", "known_error": "In our tests on 74 crystals, 83 quadrupole couplings of various elements lay typically 10% from the measured ones, and within 25% four times in five, though small ones can be far off."}, "notes": ["The gradients are for atoms at rest. Vzz is the tensor's principal value of largest size. A coupling is the size of eQVzz/h, for the isotope's tabulated quadrupole moment Q (Stone, IAEA, INDC(NDS)-0833, 2021)."], "caution": "Some of these results are doubtful; see the notes after them.", "values": {"sites": {"Mg": {"Vzz_1e21_V_per_m2": -0.64, "asymmetry": 0.0, "isotope": "25Mg", "quadrupole_coupling_size_MHz": 3.08, "highest_NQR_line_MHz": 0.925}, "Rh": {"Vzz_1e21_V_per_m2": -2.73, "asymmetry": 0.0}, "Ga": {"Vzz_1e21_V_per_m2": 13.8, "asymmetry": 0.0, "Vzz_axis": "along c", "isotope": "69Ga", "quadrupole_coupling_size_MHz": 57.1, "highest_NQR_line_MHz": 28.6}}}, "structure": {"cell": {"a": 4.323, "c": 8.635}, "sites": [["Mg", "4f", "1/3", "2/3", 0.5832], ["Rh", "2c", "1/3", "2/3", 0.25], ["Ga", "2b", 0, 0, 0.25]], "relaxed_in": "r²SCAN", "starting_structure": "a calculated one from the Alexandria database"}, "ground_state": {"method": "r²SCAN", "program": "dft", "energy_above_hull_meV_per_atom": 11, "magnetic_order": "none"}, "notes_on_the_results": {"notes": ["By Löwdin's projections, Ga's p orbital along the axis of Vzz holds 0.84 electrons, and the two across it 1.02 each on average. These counts move charge from anions to cations, so they compare only between sites with like neighbours, and to about 0.03 electron. In our tests an imbalance of under 0.2 electron followed the gradient poorly.", "At Mg and Rh, a coarser mesh of k-points may change the gradient by up to a quarter, or by 0.04 × 10²¹ V/m² where it is small."]}, "run_times": {"this_property": ["r²SCAN single point with electric field gradients (8 atoms, 3,610 k-points): 9 s on 16 vCPUs (AMD EPYC).", "r²SCAN single point with electric field gradients (8 atoms, 1,800 k-points): 21 s on 4 vCPUs (AMD EPYC).", "r²SCAN single point (8 atoms, 864 k-points): 17 s on 4 vCPUs (AMD EPYC).", "Together these used 4.9 vCPU-minutes."]}}